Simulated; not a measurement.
{"formula": "Sr2Ni2Ir", "space_group": "C2/c", "property": "relaxed structure and formation energy", "method": {"name": "r²SCAN", "program": "dft", "known_error": "On alloys and other crystals with few anions or none in our tests, it missed measured formation enthalpies by 0.05 eV per atom and volumes by 1.5% on average. Its competing phases and elements may have used any of our builds. Put on one zero, their energies agreed within 0.13 meV per atom in nine of ten, but about one magnetic run in fifty ended in another state."}, "notes": ["A learned potential took the relaxation's first steps, and DFT finished it. No distortion of lower symmetry was looked for, except any that an order of spins or orbitals brings, so the crystal may be unstable against one.", "The values with spin–orbit coupling rest on a further run, with no atom moved. All the others leave it out.", "The hull is built from a list of measured and predicted phases of these elements, in the same method. Most of those were relaxed by a learned potential and then loosely by DFT, which in a few left the potential's cell as it was.", "In our tests the cohesive energies of 22 transition metals missed by 0.4 eV per atom on average, and a compound carries its elements' errors in proportion.", "The states at the Fermi level are averaged over about 0.1 eV.", "The formation energy is relative to fcc Sr (ferromagnetic in r²SCAN, unlike the real metal; the moments lower that metal by about 8 meV per Sr atom), ferromagnetic fcc Ni and fcc Ir."], "values": {"formation_energy_eV_per_atom": -0.104, "energy_above_hull_meV_per_atom": 68, "cohesive_energy_eV_per_atom": 4.11, "band_gap_eV": 0.0, "states_at_fermi_level_per_eV_per_atom": 0.51, "unenhanced_sommerfeld_coefficient_mJ_per_K2_per_mol_of_atoms": 1.21, "density_g_per_cm3": 7.34, "volume_Å3_per_atom": 21.93, "magnetic_order": "none", "formation_energy_with_spin_orbit_eV_per_atom": -0.101, "band_gap_with_spin_orbit_eV": 0.0, "states_at_fermi_level_with_spin_orbit_per_eV_per_atom": 0.53, "dimensions_of_bonding": 3, "is_polar": false, "nearest_neighbours_Å": {"Ni–Ni": 2.33, "Ni–Ir": 2.39, "Sr–Ni": 3.06}, "neighbours": {"Sr": "6 Ni at 3.06 to 3.36 Å, 4 Ir at 3.25 to 3.82 Å and 5 Sr at 3.56 to 3.80 Å", "Ni": "1 Ni at 2.33 Å, 2 Ir at 2.39 and 2.41 Å and 6 Sr at 3.06 to 3.36 Å [1 more Ni at 3.24 Å]", "Ir": "4 Ni (2 at 2.39 and 2 at 2.41 Å) and 6 Sr (2 at 3.25, 2 at 3.30 and 2 at 3.44 Å)"}, "lowest_mixture_of_other_formulas": [{"formula": "Sr2NiIr", "space_group": "R3m", "share_of_atoms": 0.8, "formation_energy_eV_per_atom": -0.215, "structure_is_from": "OQMD"}, {"formula": "Ni", "share_of_atoms": 0.2}], "energy_above_that_mixture_meV_per_atom": 68}, "structure": {"cell": {"a": 9.57, "b": 5.717, "c": 8.149, "beta": 100.42}, "sites": [["Sr", "8f", 0.1552, 0.1038, 0.158], ["Ni", "8f", 0.1037, 0.392, 0.502], ["Ir", "4e", 0, 0.5892, 0.25]], "relaxed_in": "r²SCAN", "before_relaxation": {"source": "a calculated one from the Alexandria database", "space_group": "C2/c", "cell": {"a": 9.628, "b": 5.738, "c": 8.229, "beta": 100.66}, "sites": [["Sr", "8f", 0.1547, 0.1063, 0.158], ["Ni", "8f", 0.1058, 0.3911, 0.5019], ["Ir", "4e", 0, 0.5922, 0.25]]}}, "notes_on_the_results": {"notes": ["Another structure of this formula, one from Alexandria in space group Immm, lies 22 meV per atom below the crystal. That structure has a formation energy of −0.126 eV per atom and 20.9 Å³ per atom, and is listed with 5 atoms in its primitive cell. On its own mesh of k-points, that structure's gap is zero in r²SCAN.", "No lower state came from starting with parallel or opposed spins."]}, "run_times": {"relaxation_and_ground_state": ["The learned potential PET-OMat, first guess at the structure, which DFT may not use (10 atoms): 8 s on 4 vCPUs (Intel Xeon).", "r²SCAN single point, 2 runs (10 atoms): 22 s (48 k-points, spin-polarised) and 32 s (160 k-points, light settings) on 4 vCPUs (Intel Xeon).", "r²SCAN single point, 9 runs: from 7 s (10 atoms, 160 k-points, spin-polarised, light settings) to 24 s (20 atoms, 80 k-points, spin-polarised, light settings) on 16 vCPUs, summing to 2.2 min.", "r²SCAN relaxation (10 atoms, 192 k-points, 6 steps): 16 s on 16 vCPUs (Intel Xeon).", "r²SCAN single point with band energies (10 atoms, 196 k-points, bands at 297 k-points): 11 s on 16 vCPUs (AMD EPYC).", "r²SCAN single point with density of states (10 atoms, 90 k-points, 720-point k-mesh for the density of states): 18 s on 16 vCPUs (AMD EPYC).", "r²SCAN+SOC single point with density of states (10 atoms, 90 k-points, 720-point k-mesh for the density of states): 30 s on 16 vCPUs (AMD EPYC).", "Together these used 59 vCPU-minutes."]}}